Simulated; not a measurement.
{"formula": "La5O2NS4", "space_group": "C2/m", "property": "point defect", "of": {"defect": "O on S's site", "site": ["S", "4i", 0.3424, 0, 0.7567]}, "method": {"name": "r²SCAN supercell at one k-point, searched from several starting structures in PBEsol, relaxed in VASP, given its energies by single points in our DFT code, corrected for its size, and set against HSE06's band edges", "program": "VASP 6.6.1 for the supercells' structures, with our DFT code for their energies, our DFT code for the band edges and the permittivity, and pydefect 0.10.1 for the correction", "known_error": "This sort of defect wasn't checked systematically, but donors' levels deeper than 0.1 eV were 0.4 eV from measured ones on average, and anion vacancies' 0.6 eV; formation energies were 0.5 eV off for Schottky and Frenkel pairs, nearly all in halides, and a like calculation of neutral oxygen vacancies was 0.8 eV off. All those tests but the oxygen vacancies' had VASP's energies for the supercells, and not our DFT code's. The cells weren't relaxed again in our DFT code, which would usually change the energies only slightly."}, "notes": ["N₂ and O₂ are taken as no richer than at 1000 K and 1 bar, and all else is at 0 K.", "An electron that might trap itself beside it wasn't sought. Only the nearest neighbours are listed, so longer bonds may be left out.", "The remaining notes are on the crystal's structure and ground state.", "The gap in r²SCAN is typically 20 to 30% too narrow, by our tests."], "caution": "Some of these results are doubtful; see the notes after them.", "structure": {"cell": {"a": 15.784, "b": 4.097, "c": 16.79, "beta": 101.04}, "sites": [["La", "4i", 0.0165, 0, 0.1673], ["La", "4i", 0.0778, 0, 0.5933], ["La", "4i", 0.2667, 0, 0.2064], ["La", "4i", 0.3592, 0, 0.5859], ["La", "4i", 0.3756, 0, 0.9755], ["O", "4i", 0.1379, 0, 0.0964], ["O", "4i", 0.4966, 0, 0.0857], ["N", "4i", 0.0728, 0, 0.4504], ["S", "4i", 0.1785, 0, 0.9005], ["S", "4i", 0.2869, 0, 0.4058], ["S", "4i", 0.3424, 0, 0.7567], ["S", "4i", 0.453, 0, 0.2836]], "relaxed_in": "r²SCAN", "starting_structure": "a calculated one from the Materials Project"}, "values": {"host_band_gap_eV": 2.27, "stable_charges": [0], "further_charges_may_be_stable": true, "transition_levels": [], "formation_energy_with_fermi_level_at_valence_band_top_eV": {"0": 0.66}, "formation_energy_with_fermi_level_in_mid_gap_eV": 0.66, "growth_for_these_energies": {"favours_the_defect": "most", "chemical_potentials_from_elements_at_0_K_eV": {"O": -4.86, "S": -2.67}, "in_equilibrium_with": ["solid La₂O₂S from the Materials Project", "solid La₄N₂S₃ from the Materials Project"]}, "opposite_growth": {"chemical_potentials_from_elements_at_0_K_eV": {"O": -4.73, "S": -2.42}, "in_equilibrium_with": ["solid La₃NS₃ from the Materials Project", "solid La₂OS₂ from the Materials Project"], "adds_to_formation_energy_eV": 0.12}}, "ground_state": {"method": "r²SCAN", "program": "our DFT code", "energy_above_hull_meV_per_atom": 3, "magnetic_order": "none"}, "notes_on_the_results": {"notes": ["Charges from +2 to −2 were calculated, in a supercell of 72 atoms whose images lie 10.0 Å apart. There, at one mean-value k-point, away from Γ, VASP relaxed 16 defect structures with PBEsol, and then, with r²SCAN, the best at each charge that the defect held. A relaxation stops, often at its first step in the second functional, once it is predicted to gain under 4 meV more in the first or 8 meV in the second, and that gain is counted. One that runs out of steps may have up to 50 meV left. The size correction (after Kumagai and Oba) uses a static permittivity of 19 to 21 by axis. Of three sites it is on the one that is lowest at a charge of 0, by 0.62 and 0.72 eV in PBEsol. Its other charges were started only there, and on another site its levels may differ. Of the four sites that S has, only three were calculated.", "Aligned by the mean electrostatic potential, HSE06's valence-band top lies 0.40 eV below r²SCAN's, and its conduction-band bottom 0.16 eV above r²SCAN's, whose gap is 1.71 eV with the supercell's settings. Unless it is said below, a deep level stays put while those edges move, so its depth changes by that edge's shift.", "The formation energies and levels are from single points in our DFT code with r²SCAN, at the same k-point, on the structures that VASP relaxed: the perfect cell's and the defect's at charges of +2 and 0, and also as the trapped hole distorts it. The elements' energies are our DFT code's too, as the chemical potentials are. The structures, the spins, the orbitals that decide which states count and the relaxation that follows a capture are VASP's. So are r²SCAN's own gap and band edges above.", "At a charge of 0, it has 3 La at 2.25 to 2.92 Å and 2 O at 3.20 Å, where S had 5 La at 2.82 to 3.11 Å, 3 O at 3.18 to 3.30 Å and 1 S at 3.42 Å, and lies 0.6 Å off the site. At a charge of +1 the defect has the localised hole. It is shared by two N, which close from 3.09 to 2.89 Å and hold 28% of its orbital each.", "These energies put the crystal 3 meV per atom above its competing phases of other formulas, which is within the functional's error, so it is taken as level with them, which narrows the chemical potentials' range or fixes them.", "The following capture's numbers are only for information, and aren't settled, since the energy of one of its two charges isn't. At a charge of +1 the defect can capture an electron from the conduction-band bottom, which frees 2.11 eV. The atoms then move, by 2.5 amu^½ Å in mass-weighted distance, and give 0.54 eV to phonons, so the emission peaks at 1.58 eV. Of that relaxation, 0.16 eV is the correction for the cell's size, mostly for the ions' polarisation beyond it. The motion and its forces are only those within the cell. By the forces that set off that motion, the phonons' mean energy is 37 meV, and so the Huang–Rhys factor is 15. That makes the band 0.33 eV wide at half its height in the cold, and 0.42 eV at 300 K. The two states' parabolas cross 1.2 eV up, which is the classical barrier to capture without light. Any error in HSE06's gap passes into these energies.", "Much of the conduction-band bottom lies on La, whose 4f levels r²SCAN misplaces, so the defect's levels are less sure than usual.", "At a charge of +1 no opposite charge draws the hole, and the perfect crystal may trap one about as deeply, as it did in about half of our other such cases. So that charge's energy and levels aren't settled. Whether a charge more positive than 0 is stable isn't known, since that turns on an energy that this method can't give.", "These numbers aren't settled, and are only for information. With the Fermi level at the valence-band top, the formation energy came out at 3.36 eV at a charge of +2 and 0.50 eV at +1. A localised carrier's energy is from an orbital of the distorted cell without it, and moves with its band edge from r²SCAN to HSE06. Counted from the valence-band top, the runs put the level (+1/0) at 0.16 eV."]}, "run_times": {"this_property": ["Our DFT code, r²SCAN single point, 5 runs: from 19 s (24 atoms, 24 k-points) to 2.5 min (72 atoms, 1 k-point, charged cell) on 4 vCPUs (Intel Xeon), summing to 7.8 min.", "Our DFT code, HSE06 single point with band energies (24 atoms, 24 k-points, bands at 3 k-points): 4.4 min on 32 vCPUs (Intel Xeon).", "Our DFT code, r²SCAN single point with band energies (24 atoms, 40 k-points, bands at 4 k-points): 13 s on 16 vCPUs (Intel Xeon).", "Our DFT code, r²SCAN single point with band energies (24 atoms, 40 k-points, bands at 13 k-points): 2.0 min on 4 vCPUs (Intel Xeon).", "Our DFT code, r²SCAN DFPT Γ-point phonons, permittivity and Born charges with their ground state (24 atoms, 40 k-points, 160-point k-mesh for the field's response in a reduced basis): 66 min on 16 vCPUs (AMD EPYC).", "pydefect, finite-size charge corrections, 20 runs: 1 to 10 s each on 4 vCPUs, summing to 54 s.", "Its runs, timed or not, include those on the perfect crystal, and any on an element, but not those behind its hull of competing phases."]}}